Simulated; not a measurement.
{"formula": "MnVF4", "space_group": "P2_1/c", "property": "electric field gradients and quadrupole couplings", "method": {"name": "r²SCAN+U (U = 1.7 eV on Mn and 1 eV on V)", "program": "dft", "known_error": "In our tests on 74 crystals, none a known magnet or with a U, 83 quadrupole couplings lay typically 10% from the measured ones, but small ones can be far off, and in four salts with nearly degenerate d orbitals Fe's Mössbauer splittings were mostly 1.6 to 3 times too large."}, "notes": ["The gradients are for atoms at rest. Vzz is the tensor's principal value of largest size. A coupling is the size of eQVzz/h, for the isotope's tabulated quadrupole moment Q (Stone, IAEA, INDC(NDS)-0833, 2021). A site's number counts its element's sites in the structure's order.", "The gradients are those of the magnetic state, whose order, uneven filling of the orbitals or slight distortion can give a site a gradient or an asymmetry that the structure's symmetry forbids. Where it makes a site's atoms differ, the largest is given. An NQR line leaves out the hyperfine field of that order, which would split it.", "The remaining notes are on the crystal's structure and ground state.", "In our tests on five chlorides and bromides, the gap in r²SCAN with a U was up to 1.5 eV too narrow. We have tested no fluoride, whose gap may be several eV too narrow.", "r²SCAN+U can choose the wrong magnetic order, or give one to a crystal that really has none."], "caution": "The crystal's structure or ground state is in some doubt; see the notes after the results.", "structure": {"cell": {"a": 5.859, "b": 4.841, "c": 5.847, "beta": 111.51}, "sites": [["Mn", "2a", 0, 0, 0], ["V", "2d", 0.5, 0, 0.5], ["F", "4e", 0.1548, 0.1887, 0.3526], ["F", "4e", 0.35, 0.6981, 0.6577]], "relaxed_in": "r²SCAN+U (U = 1.7 eV on Mn and 1 eV on V)", "starting_structure": "a calculated one from the Alexandria database"}, "values": {"sites": {"Mn": {"Vzz_1e21_V_per_m2": 3.04, "asymmetry": 0.09, "isotope": "55Mn", "quadrupole_coupling_size_MHz": 24.2, "highest_NQR_line_MHz": 7.25}, "V": {"Vzz_1e21_V_per_m2": 1.18, "asymmetry": 0.46, "Vzz_axis": "at 89° to its shortest bond (to F)", "isotope": "51V", "quadrupole_coupling_size_MHz": 1.48, "highest_NQR_line_MHz": 0.31}, "F1": {"Vzz_1e21_V_per_m2": -5.95, "asymmetry": 0.29}, "F2": {"Vzz_1e21_V_per_m2": -6.2, "asymmetry": 0.36}}}, "ground_state": {"method": "r²SCAN+U", "program": "dft", "energy_above_hull_meV_per_atom": 2, "magnetic_order": "antiferromagnetic"}, "notes_on_the_results": {"notes": ["By Löwdin's projections, V's d orbitals hold 3.47 electrons, and dxy + dx²−y² − (dxz + dyz)/2 − dz² is −0.06, with z along the axis of Vzz. These counts move charge from anions to cations, so they compare only between sites with like neighbours, and to about 0.03 electron. A positive imbalance makes Vzz more positive, but uneven p orbitals, which aren't counted, often outweigh it.", "The remaining notes are on the crystal's structure and ground state.", "In rougher runs, whose k-points may differ, another magnetic order has nearly the lowest one's energy, and a gap in r²SCAN+U that is about 0.3 eV narrower."]}, "run_times": {"this_property": ["r²SCAN+U single point with electric field gradients (12 atoms, 240 k-points, spin-polarised): 33 s on 16 vCPUs (AMD EPYC).", "r²SCAN+U single point (12 atoms, 240 k-points, spin-polarised): 37 s on 16 vCPUs (AMD EPYC).", "Together these used 19 vCPU-minutes."]}}